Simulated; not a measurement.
{"formula": "CaMg2S3", "space_group": "P-3m1", "property": "large polarons", "method": {"name": "r²SCAN, by Fröhlich's model and Feynman's solution of it, from the band masses, the Born charges and the vibrations at Γ", "program": "dft", "known_error": "In our tests on six simple semiconductors and halides, the electrons' coupling lay within 20% of the value that follows from measurements in five (listed by Devreese, arXiv:cond-mat/0004497) and was half of it in CuCl (whose measured phonon we took from memory), and holes, edges of d or f bands and compounds of Pb, Bi or Po weren't tested."}, "notes": ["Masses are in electron masses, at the polar phonons' energy from each band edge, and α is the Fröhlich coupling. The model leaves out short-range forces, which can trap a carrier whatever its α.", "The remaining notes are on the crystal's structure and ground state.", "The gap in r²SCAN is typically 20 to 30% too narrow, by our tests."], "values": {"electron_frohlich_coupling": 1.67, "electron_polaron_binding_meV": 81, "electron_polaron_mass_m_e": 0.72, "hole_frohlich_coupling": 2.02, "hole_polaron_binding_meV": 98, "hole_polaron_mass_m_e": 1.2, "mean_longitudinal_polar_phonon_meV": 47}, "structure": {"cell": {"a": 3.796, "c": 9.31}, "sites": [["Ca", "1a", 0, 0, 0], ["Mg", "2d", "1/3", "2/3", 0.3408], ["S", "1b", 0, 0, 0.5], ["S", "2d", "1/3", "2/3", 0.815]], "relaxed_in": "r²SCAN", "starting_structure": "a calculated one from the Open Quantum Materials Database"}, "ground_state": {"method": "r²SCAN", "program": "dft", "energy_above_hull_meV_per_atom": 28, "magnetic_order": "none"}, "notes_on_the_results": {"notes": ["ε∞ is 4.86 and ε₀ is 13.8, and 1/ε∞ − 1/ε₀, as a mean over directions, is 0.133. The longitudinal polar modes that screen most lie at about 48 meV.", "Electrons, at M: the conductivity mass is 0.51, and α uses ⟨√m⟩² = 0.55. Summed over the polar modes, α is 1.67, and with a mean phonon of 47 meV the length √(ħ/2mω) is 12.1 Å. The polaron is bound by 80.7 meV, and its mass is 0.72. With the band's anisotropy, the coupling adds to the polaron's mass, to first order, as α = 1.86 would in a round band. By direction and band, the masses run from about 0.37 to 1.5 or more, so one mass stands for them only roughly.", "Holes, at Γ: the conductivity mass is 0.74, and α uses ⟨√m⟩² = 0.80. Summed over the polar modes, α is 2.02, and with a mean phonon of 47 meV the length √(ħ/2mω) is 10.1 Å. The polaron is bound by 98.0 meV, and its mass is 1.2. With the band's anisotropy, the coupling adds to the polaron's mass, to first order, as α = 2.56 would in a round band. By direction and band, the masses run from about 0.23 to 1.5 or more, so one mass stands for them only roughly.", "Each band within 0.12 eV of an edge is calculated out to 0.4 Å⁻¹ from it, and interpolated smoothly between the calculated directions. The conductivity mass is from the carriers' mean squared speed in those bands, by Boltzmann's weights. Their kT is set to two fifths of the phonons' energy, so that a parabolic band's current would be carried at that energy.", "For the coupling and the range of masses, a band is taken as a parabola in each direction, which understates α and the polaron's mass where it flattens further out. Where it doesn't reach the phonons' energy, the parabola is fitted where it comes nearest to that, and is rough. In the coupling, a split-off band counts by its Boltzmann factor at 300 K, or is left out if it's over 0.04 eV away and flat in some direction. A polaron's mass is the conductivity mass times the factor that Feynman's whole solution gives for the ellipsoid that best fits its band."]}, "run_times": {"this_property": ["r²SCAN DFPT Γ-point phonons, permittivity and Born charges with their ground state (6 atoms, 72 k-points, further k-points of its own for the field's response): 20 s on 4 vCPUs (AMD EPYC).", "r²SCAN single point with band energies, 2 runs (6 atoms, 72 k-points): 7 s (bands at 98 k-points) and 8 s (bands at 56 k-points) on 4 vCPUs (AMD EPYC).", "Together these used 2.3 vCPU-minutes."]}}